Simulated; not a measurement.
{"formula": "RbAgNpS3", "space_group": "Cmcm", "property": "relaxed structure and formation energy", "method": {"name": "r²SCAN+rVV10", "program": "dft", "known_error": "On compounds of Pa to Cm in our tests, with or without rVV10, it missed over 50 measured formation enthalpies by 0.07 to 0.08 eV per atom and 147 volumes by 2.2% on average."}, "notes": ["A learned potential took the relaxation's first steps, and DFT finished it. No distortion of lower symmetry was looked for, except any that an order of spins or orbitals brings, so the crystal may be unstable against one.", "The values with spin–orbit coupling rest on a further run, with no atom moved and the spins started along c. All the others leave it out. With Pa to Cm we haven't tested the coupling's effect on the formation energy against measurement, and it can differ much between functionals and between programs.", "The hull is built from a list of measured and predicted phases of these elements, in the same method. Most of those were relaxed by a learned potential and then loosely by DFT, which in a few left the potential's cell as it was.", "In our tests the cohesive energies of 22 transition metals missed by 0.4 eV per atom on average, and a compound carries its elements' errors in proportion.", "In our tests the cohesive energies of Th to Cm missed by up to 1 eV per atom.", "A label such as S1 counts that element's sites, in the structure's order.", "The formation energy is relative to bcc Rb, fcc Ag, α-Np and orthorhombic S₈.", "Our list of phases has no other structure of this formula, so none was compared.", "A partly filled 5f shell has several states in r²SCAN, and a calculation can end in one that is up to 0.1 eV per atom above the lowest, with another gap and another ranking of the magnetic orders.", "The moments on neptunium are the spins alone, without the orbital moment, which opposes the spin and is usually as large or larger. The real moments on neptunium, and their order, may be quite different, or they may vanish.", "Neptunium has no stable isotope, so this crystal is radioactive.", "With spin–orbit coupling a gap in r²SCAN+rVV10 is usually too narrow, so it needn't be nearer the real one than the gap without.", "r²SCAN+rVV10 can choose the wrong magnetic order, or give one to a crystal that really has none."], "caution": "Some of these results are doubtful; see the notes after them.", "values": {"formation_energy_eV_per_atom": -1.44, "energy_above_hull_meV_per_atom": 0, "cohesive_energy_eV_per_atom": 4.46, "band_gap_eV": 0.93, "gap_is_direct": false, "least_direct_gap_eV": 0.94, "density_g_per_cm3": 5.71, "volume_Å3_per_atom": 25.52, "magnetic_order": "ferromagnetic", "kind_of_order_is_decided_in_this_method": false, "net_moment_μB_per_formula_unit": 3.0, "formation_energy_with_spin_orbit_eV_per_atom": -1.431, "band_gap_with_spin_orbit_eV": 0.77, "dimensions_of_bonding": 3, "is_polar": false, "nearest_neighbours_Å": {"Ag–S": 2.47, "Np–S": 2.74, "Rb–S": 3.31}, "neighbours": {"Rb": "8 S (2 at 3.31, 2 at 3.46 and 4 at 3.58 Å)", "Ag": "4 S (2 at 2.47 and 2 at 2.54 Å) and 4 Np at 3.38 Å [AgS₄ tetrahedron, angles 106 to 126°]", "Np": "6 S (4 at 2.74 and 2 at 2.75 Å) and 4 Ag at 3.38 Å [NpS₆ octahedron, angles 83 to 97°]", "S1": "2 Ag at 2.54 Å, 2 Np at 2.75 Å and 2 Rb at 3.31 Å", "S2": "1 Ag at 2.47 Å, 2 Np at 2.74 Å and 3 Rb (1 at 3.46 and 2 at 3.58 Å)"}, "shortest_distances_of_other_pairs_Å": {"Rb–Ag": 3.68}, "lowest_mixture_of_other_formulas": [{"formula": "Rb2NpS3", "space_group": "C2/m", "share_of_atoms": 0.35, "formation_energy_eV_per_atom": -1.73, "structure_is_from": "Alexandria"}, {"formula": "RbAg5S3", "space_group": "P-62c", "share_of_atoms": 0.3, "formation_energy_eV_per_atom": -0.38, "structure_is_from": "the Materials Project"}, {"formula": "Np3S5", "space_group": "Pnma", "share_of_atoms": 0.2, "formation_energy_eV_per_atom": -2.07, "structure_is_from": "the Materials Project"}, {"formula": "RbNp2S6", "space_group": "Immm", "share_of_atoms": 0.15, "formation_energy_eV_per_atom": -1.56, "structure_is_from": "OQMD"}], "energy_above_that_mixture_meV_per_atom": -72}, "structure": {"cell": {"a": 4.092, "b": 14.33, "c": 10.448}, "sites": [["Rb", "4c", 0, 0.259, 0.25], ["Ag", "4c", 0, 0.5456, 0.25], ["Np", "4a", 0, 0, 0], ["S", "4c", 0, 0.9407, 0.25], ["S", "8f", 0, 0.3766, 0.5393]], "relaxed_in": "r²SCAN+rVV10", "before_relaxation": {"source": "a calculated one from the Open Quantum Materials Database", "space_group": "Cmcm", "cell": {"a": 4.104, "b": 14.776, "c": 10.438}, "sites": [["Rb", "4c", 0, 0.2608, 0.25], ["Ag", "4c", 0, 0.546, 0.25], ["Np", "4a", 0, 0, 0], ["S", "4c", 0, 0.9428, 0.25], ["S", "8f", 0, 0.3814, 0.5361]]}}, "notes_on_the_results": {"notes": ["Another state ties with parallel spins, which are shown by convention.", "Through its 4 S, Ag shares edges with 4 Np, and corners with 2 Ag (Ag–S–Ag 107°). Through its 6 S, Np shares edges with 4 Ag and 2 Np, and corners with 2 Np (Np–S–Np 144°). That count leaves out Rb.", "The relaxed crystal is itself among the listed phases, one built by analogy with a form of RbAgUS₃.", "The magnetic order is undecided, since the lowest states are too close to rank with confidence.", "The band gap is indirect, from a point near k = (0.44, 1, 0) to a point near k = (0.41, 0, 0). At their nearest, the two edges' k-points lie 0.23 Å⁻¹ apart. Both edges of the gap belong to the majority spin. The least direct gap within one spin lies at the zone-boundary point k = (0.5, 0.5, 0). r²SCAN puts the filled 5f levels of neptunium too high and the empty ones too low, so the real gap may be much wider than r²SCAN's. Here k is in the reciprocal axes of the conventional cell."]}, "run_times": {"relaxation_and_ground_state": ["The learned potential PET-OMat, first guess at the structure, which DFT may not use (12 atoms): 8 s on 4 vCPUs (Intel Xeon).", "r²SCAN+rVV10 single point, 5 runs (12 atoms): from 52 s (81 k-points, light settings) to 7.9 min (80 k-points, spin-polarised, light settings) on 4 vCPUs (Intel Xeon), summing to 28 min.", "r²SCAN+rVV10 single point, 11 runs (spin-polarised): from 37 s (24 atoms, 40 k-points, light settings) to 4.2 min (12 atoms, 144 k-points) on 16 vCPUs, summing to 20 min.", "r²SCAN+rVV10 relaxation (12 atoms, 81 k-points, spin-polarised, 7 steps): 2.0 min on 16 vCPUs (Intel Xeon).", "r²SCAN+rVV10 single point with band energies, 3 runs (12 atoms, spin-polarised): from 1.9 min (144 k-points, bands at 100 k-points) to 4.0 min (144 k-points, bands at 24 k-points) on 16 vCPUs, summing to 8.2 min.", "r²SCAN+rVV10+SOC single point with band energies, 2 runs (12 atoms, 48 k-points): 1.9 min (bands at 16 k-points) and 14 min (with a search for the band edges over many further k-points) on 16 vCPUs.", "Together these used 14 vCPU-hours."]}}